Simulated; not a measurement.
{"series": "On α-AlF₃(01-12) at its fivefold site, one Al atom takes 1 of an anionic ligand in exchange for the surface's halide", "what_changes": "the ligand", "about": "These values are gathered from the members' own records, and the series may have further members that aren't given here. A pair of members is compared in the methods that have both. The methods disagree on it if two put it in opposite orders, each by more than any stated margin, and it's otherwise too close to tell if one is within that margin. Signs are counted likewise. A percentage is null where the mean size is within the margin. Agreement between methods doesn't show that they're right.", "quantities": [{"quantity": "the energy to take up the last ligand from its acid, in eV", "methods_and_checks": ["A model of a step in thermal atomic layer etching. Materials and reagents are varied systematically, so this pair needn't be a known or workable etch. Each value is the energy of its equation's right side less the left, so a large positive one is a very unfavourable step. What isn't in square brackets is a gas. Each gas is the one written molecule, though some would condense or form dimers, as those of Al and Ga do strongly. Plane-wave PAW DFT, with no zero-point terms. Learned potentials proposed the structures, r²SCAN+rVV10 converged them, and any other method is a single point on those. RPBE has no dispersion term, so can put a state that dispersion binds, as it does a large adsorbed molecule, far too high. This sort missed our check against the temperatures at which chlorosilanes and TiCl₄ begin to etch fluoride powders, which tests only an order. Over 17 cases, the energy of an atom's whole removal from one flat face in r²SCAN+rVV10 put 28 of 38 like pairs (74%) in the measured order, where the mark was 75% and chance gives 50%. Those cases rest on seven slabs, and no other ligand or sort of surface was tested. With two or more ligands on the atom, one search alone can miss a far lower form. "], "members": [{"member": "Br", "note": "[surface] + HBr → [Al with 1 Br] + HF. With 1 Br, 1 of the surface's own F has gone to a new site, and that state's energy includes this, on which the methods can differ much. By a learned potential, the surface with 1 Br on its Al atom and 1 F fewer is metastable by about 0.7 eV.", "r²SCAN+rVV10": 1.05, "HSE06-D3(BJ)": 0.96, "rev-vdW-DF2": 1.02, "RPBE": 1.24, "ωB97M-V": 0.99}, {"member": "CF₃COO", "note": "[surface] + CF₃COOH → [Al with 1 CF₃COO] + HF.", "r²SCAN+rVV10": -1.06, "HSE06-D3(BJ)": -1.0, "rev-vdW-DF2": -0.91, "RPBE": -0.36, "ωB97M-V": -1.07}, {"member": "CH₃", "note": "[surface] + CH₄ → [Al with 1 CH₃] + HF. By a learned potential, the surface with 1 CH₃ on its Al atom and 1 F fewer is metastable by about 0.7 eV.", "r²SCAN+rVV10": 2.9, "HSE06-D3(BJ)": 2.76, "rev-vdW-DF2": 2.73, "RPBE": 2.83, "ωB97M-V": 2.79}, {"member": "CH₃COO", "note": "[surface] + CH₃COOH → [Al with 1 CH₃COO] + HF.", "r²SCAN+rVV10": -1.27, "HSE06-D3(BJ)": -1.21, "rev-vdW-DF2": -1.12, "RPBE": -0.57, "ωB97M-V": -1.28}, {"member": "Cl", "note": "[surface] + HCl → [Al with 1 Cl] + HF. By a learned potential, the surface with 1 Cl on its Al atom and 1 F fewer is metastable by about 0.7 eV.", "r²SCAN+rVV10": 1.0, "HSE06-D3(BJ)": 0.9, "rev-vdW-DF2": 0.97, "RPBE": 1.16, "ωB97M-V": 0.96}, {"member": "C₂H₅", "note": "[surface] + C₂H₆ → [Al with 1 C₂H₅] + HF. By a learned potential, the surface with 1 C₂H₅ on its Al atom and 1 F fewer is metastable by about 0.6 eV.", "r²SCAN+rVV10": 2.62, "HSE06-D3(BJ)": 2.54, "rev-vdW-DF2": 2.52, "RPBE": 2.93, "ωB97M-V": 2.56}, {"member": "H", "note": "[surface] + H₂ → [Al with 1 H] + HF. By a learned potential, the surface with 1 H on its Al atom and 1 F fewer is metastable by about 0.5 eV.", "r²SCAN+rVV10": 2.39, "HSE06-D3(BJ)": 2.1, "rev-vdW-DF2": 2.15, "RPBE": 1.84, "ωB97M-V": 2.28}, {"member": "HCOO", "note": "[surface] + HCOOH → [Al with 1 HCOO] + HF.", "r²SCAN+rVV10": -1.12, "HSE06-D3(BJ)": -1.06, "rev-vdW-DF2": -0.97, "RPBE": -0.48, "ωB97M-V": -1.13}, {"member": "I", "note": "[surface] + HI → [Al with 1 I] + HF. With 1 I, that I has taken the place of a neighbouring Al's terminal F, and only leans over to the reacting Al. ", "r²SCAN+rVV10": 0.54, "HSE06-D3(BJ)": 0.36, "rev-vdW-DF2": 0.54, "RPBE": 0.76, "ωB97M-V": 0.49}, {"member": "Me₂amd", "note": "[surface] + H(Me₂amd) → [Al with 1 Me₂amd] + HF. Me₂amd is N,N'-dimethylacetamidinate.", "r²SCAN+rVV10": -0.99, "HSE06-D3(BJ)": -0.95, "rev-vdW-DF2": -0.85, "RPBE": 0.17, "ωB97M-V": -1.04}, {"member": "NH₂", "note": "[surface] + NH₃ → [Al with 1 NH₂] + HF.", "r²SCAN+rVV10": 0.5, "HSE06-D3(BJ)": 0.38, "rev-vdW-DF2": 0.42, "RPBE": 0.59, "ωB97M-V": 0.44}, {"member": "NMe₂", "note": "[surface] + HNMe₂ → [Al with 1 NMe₂] + HF. NMe₂ is dimethylamide. By a learned potential, the surface with 1 NMe₂ on its Al atom and 1 F fewer is metastable by about 0.6 eV.", "r²SCAN+rVV10": 1.22, "HSE06-D3(BJ)": 1.22, "rev-vdW-DF2": 1.16, "RPBE": 1.85, "ωB97M-V": 1.13}, {"member": "OH", "note": "[surface] + H₂O → [Al with 1 OH] + HF.", "r²SCAN+rVV10": 0.09, "HSE06-D3(BJ)": 0.06, "rev-vdW-DF2": 0.04, "RPBE": 0.17, "ωB97M-V": 0.05}, {"member": "OiPr", "note": "[surface] + iPrOH → [Al with 1 OiPr] + HF. OiPr is isopropoxide.", "r²SCAN+rVV10": -0.09, "HSE06-D3(BJ)": -0.05, "rev-vdW-DF2": -0.03, "RPBE": 0.77, "ωB97M-V": -0.15}, {"member": "SCH₃", "note": "[surface] + CH₃SH → [Al with 1 SCH₃] + HF.", "r²SCAN+rVV10": 0.73, "HSE06-D3(BJ)": 0.61, "rev-vdW-DF2": 0.67, "RPBE": 1.05, "ωB97M-V": 0.7}, {"member": "acac", "note": "[surface] + Hacac → [Al with 1 acac] + HF. acac is acetylacetonate.", "r²SCAN+rVV10": -1.24, "HSE06-D3(BJ)": -1.2, "rev-vdW-DF2": -1.02, "RPBE": -0.2, "ωB97M-V": -1.32}, {"member": "acnac", "note": "[surface] + Hacnac → [Al with 1 acnac] + HF. acnac is 4-iminopent-2-en-2-olate.", "r²SCAN+rVV10": -1.07, "HSE06-D3(BJ)": -1.0, "rev-vdW-DF2": -0.86, "RPBE": 0.18, "ωB97M-V": -1.13}, {"member": "dmae", "note": "[surface] + Hdmae → [Al with 1 dmae] + HF. With 1 dmae, 1 of the surface's own F has gone to a new site, and that state's energy includes this, on which the methods can differ much. dmae is 2-dimethylaminoethoxide.", "r²SCAN+rVV10": -1.27, "HSE06-D3(BJ)": -1.19, "rev-vdW-DF2": -1.12, "RPBE": 0.1, "ωB97M-V": -1.36}, {"member": "hfac", "note": "[surface] + Hhfac → [Al with 1 hfac] + HF. hfac is hexafluoroacetylacetonate.", "r²SCAN+rVV10": -1.25, "HSE06-D3(BJ)": -0.93, "rev-vdW-DF2": -0.86, "RPBE": 0.42, "ωB97M-V": -1.21}, {"member": "tfac", "note": "[surface] + Htfac → [Al with 1 tfac] + HF. tfac is trifluoroacetylacetonate.", "r²SCAN+rVV10": -1.47, "HSE06-D3(BJ)": -1.22, "rev-vdW-DF2": -1.11, "RPBE": 0.13, "ωB97M-V": -1.49}], "agreement": {"margin": 0.03, "all methods but RPBE": {"on_each_member's_sign": {"agree": 19, "disagree": 0, "too_close_to_tell": 1}, "on_each_pair's_order": {"agree": 171, "disagree": 5, "too_close_to_tell": 14}}, "all methods": {"on_each_member's_sign": {"agree": 14, "disagree": 6}, "on_each_pair's_order": {"agree": 157, "disagree": 20, "too_close_to_tell": 13}}, "HSE06-D3(BJ) against r²SCAN+rVV10": {"on_each_member's_sign": {"agree": 20, "disagree": 0}, "on_each_pair's_order": {"agree": 175, "disagree": 3, "too_close_to_tell": 12}, "mean_difference": -0.0065, "mean_absolute_difference_as_percent_of_the_mean_size": 9.1, "mean_absolute_difference_in_changes_between_members_as_percent_of_their_mean_size": 9.8}, "rev-vdW-DF2 against r²SCAN+rVV10": {"on_each_member's_sign": {"agree": 19, "disagree": 0, "too_close_to_tell": 1}, "on_each_pair's_order": {"agree": 176, "disagree": 2, "too_close_to_tell": 12}, "mean_difference": 0.058, "mean_absolute_difference_as_percent_of_the_mean_size": 11.7, "mean_absolute_difference_in_changes_between_members_as_percent_of_their_mean_size": 12.0}, "ωB97M-V against r²SCAN+rVV10": {"on_each_member's_sign": {"agree": 20, "disagree": 0}, "on_each_pair's_order": {"agree": 180, "disagree": 0, "too_close_to_tell": 10}, "mean_difference": -0.05, "mean_absolute_difference_as_percent_of_the_mean_size": 4.5, "mean_absolute_difference_in_changes_between_members_as_percent_of_their_mean_size": 2.6}, "RPBE against r²SCAN+rVV10": {"on_each_member's_sign": {"agree": 14, "disagree": 6}, "on_each_pair's_order": {"agree": 161, "disagree": 16, "too_close_to_tell": 13}, "mean_difference": 0.619, "mean_absolute_difference_as_percent_of_the_mean_size": 57.0, "mean_absolute_difference_in_changes_between_members_as_percent_of_their_mean_size": 42.9}}}, {"quantity": "the energy for the atom to leave with its ligands, in eV", "methods_and_checks": ["A model of a step in thermal atomic layer etching. Materials and reagents are varied systematically, so this pair needn't be a known or workable etch. Each value is the energy of its equation's right side less the left, so a large positive one is a very unfavourable step. What isn't in square brackets is a gas. Each gas is the one written molecule, though some would condense or form dimers, as those of Al and Ga do strongly. Plane-wave PAW DFT, with no zero-point terms. Learned potentials proposed the structures, r²SCAN+rVV10 converged them, and any other method is a single point on those. RPBE has no dispersion term, so can put a state that dispersion binds, as it does a large adsorbed molecule, far too high. This sort missed our check against the temperatures at which chlorosilanes and TiCl₄ begin to etch fluoride powders, which tests only an order. Over 17 cases, the energy of an atom's whole removal from one flat face in r²SCAN+rVV10 put 28 of 38 like pairs (74%) in the measured order, where the mark was 75% and chance gives 50%. Those cases rest on seven slabs, and no other ligand or sort of surface was tested. With two or more ligands on the atom, one search alone can miss a far lower form. "], "members": [{"member": "Br", "note": "[Al with 1 Br] → [vacancy] + AlF₂Br. With 1 Br, 1 of the surface's own F has gone to a new site, and that state's energy includes this, on which the methods can differ much. By a learned potential, the surface with 1 Br on its Al atom and 1 F fewer is metastable by about 0.7 eV. In r²SCAN+rVV10 the vacancy can heal by 0.7 eV.", "r²SCAN+rVV10": 4.86, "HSE06-D3(BJ)": 4.41, "rev-vdW-DF2": 3.98, "RPBE": 2.19, "ωB97M-V": 4.68}, {"member": "CF₃COO", "note": "[Al with 1 CF₃COO] → [vacancy] + AlF₂(CF₃COO). In r²SCAN+rVV10 the vacancy can heal by 0.7 eV.", "r²SCAN+rVV10": 6.52, "HSE06-D3(BJ)": 6.0, "rev-vdW-DF2": 5.51, "RPBE": 3.53, "ωB97M-V": 6.33}, {"member": "CH₃", "note": "[Al with 1 CH₃] → [vacancy] + AlF₂(CH₃). By a learned potential, the surface with 1 CH₃ on its Al atom and 1 F fewer is metastable by about 0.7 eV. In r²SCAN+rVV10 the vacancy can heal by 0.7 eV.", "r²SCAN+rVV10": 4.56, "HSE06-D3(BJ)": 4.1, "rev-vdW-DF2": 3.69, "RPBE": 2.03, "ωB97M-V": 4.36}, {"member": "CH₃COO", "note": "[Al with 1 CH₃COO] → [vacancy] + AlF₂(CH₃COO). In r²SCAN+rVV10 the vacancy can heal by 0.7 eV.", "r²SCAN+rVV10": 6.46, "HSE06-D3(BJ)": 5.95, "rev-vdW-DF2": 5.47, "RPBE": 3.5, "ωB97M-V": 6.27}, {"member": "Cl", "note": "[Al with 1 Cl] → [vacancy] + AlF₂Cl. By a learned potential, the surface with 1 Cl on its Al atom and 1 F fewer is metastable by about 0.7 eV. In r²SCAN+rVV10 the vacancy can heal by 0.7 eV.", "r²SCAN+rVV10": 4.91, "HSE06-D3(BJ)": 4.49, "rev-vdW-DF2": 4.03, "RPBE": 2.28, "ωB97M-V": 4.71}, {"member": "C₂H₅", "note": "[Al with 1 C₂H₅] → [vacancy] + AlF₂(C₂H₅). By a learned potential, the surface with 1 C₂H₅ on its Al atom and 1 F fewer is metastable by about 0.6 eV. In r²SCAN+rVV10 the vacancy can heal by 0.7 eV.", "r²SCAN+rVV10": 4.94, "HSE06-D3(BJ)": 4.42, "rev-vdW-DF2": 3.99, "RPBE": 2.05, "ωB97M-V": 4.7}, {"member": "H", "note": "[Al with 1 H] → [vacancy] + AlHF₂. By a learned potential, the surface with 1 H on its Al atom and 1 F fewer is metastable by about 0.5 eV. In r²SCAN+rVV10 the vacancy can heal by 0.7 eV.", "r²SCAN+rVV10": 4.93, "HSE06-D3(BJ)": 4.57, "rev-vdW-DF2": 4.13, "RPBE": 2.82, "ωB97M-V": 4.69}, {"member": "HCOO", "note": "[Al with 1 HCOO] → [vacancy] + AlF₂(HCOO). In r²SCAN+rVV10 the vacancy can heal by 0.7 eV.", "r²SCAN+rVV10": 6.46, "HSE06-D3(BJ)": 5.94, "rev-vdW-DF2": 5.47, "RPBE": 3.55, "ωB97M-V": 6.26}, {"member": "I", "note": "[Al with 1 I] → [vacancy] + AlF₂I. In r²SCAN+rVV10 the vacancy can heal by 0.7 eV. With 1 I, that I has taken the place of a neighbouring Al's terminal F, and only leans over to the reacting Al. ", "r²SCAN+rVV10": 5.48, "HSE06-D3(BJ)": 5.08, "rev-vdW-DF2": 4.56, "RPBE": 2.74, "ωB97M-V": 5.3}, {"member": "Me₂amd", "note": "[Al with 1 Me₂amd] → [vacancy] + AlF₂(Me₂amd). In r²SCAN+rVV10 the vacancy can heal by 0.7 eV.", "r²SCAN+rVV10": 6.27, "HSE06-D3(BJ)": 5.71, "rev-vdW-DF2": 5.25, "RPBE": 2.82, "ωB97M-V": 6.11}, {"member": "NH₂", "note": "[Al with 1 NH₂] → [vacancy] + AlF₂(NH₂). In r²SCAN+rVV10 the vacancy can heal by 0.7 eV.", "r²SCAN+rVV10": 6.06, "HSE06-D3(BJ)": 5.65, "rev-vdW-DF2": 5.17, "RPBE": 3.49, "ωB97M-V": 5.84}, {"member": "NMe₂", "note": "[Al with 1 NMe₂] → [vacancy] + AlF₂(NMe₂). By a learned potential, the surface with 1 NMe₂ on its Al atom and 1 F fewer is metastable by about 0.6 eV. In r²SCAN+rVV10 the vacancy can heal by 0.7 eV.", "r²SCAN+rVV10": 5.37, "HSE06-D3(BJ)": 4.84, "rev-vdW-DF2": 4.44, "RPBE": 2.31, "ωB97M-V": 5.2}, {"member": "OH", "note": "[Al with 1 OH] → [vacancy] + AlF₂(OH). In r²SCAN+rVV10 the vacancy can heal by 0.7 eV.", "r²SCAN+rVV10": 6.06, "HSE06-D3(BJ)": 5.6, "rev-vdW-DF2": 5.16, "RPBE": 3.52, "ωB97M-V": 5.85}, {"member": "OiPr", "note": "[Al with 1 OiPr] → [vacancy] + AlF₂(OiPr). In r²SCAN+rVV10 the vacancy can heal by 0.7 eV.", "r²SCAN+rVV10": 6.25, "HSE06-D3(BJ)": 5.71, "rev-vdW-DF2": 5.24, "RPBE": 3.0, "ωB97M-V": 6.06}, {"member": "SCH₃", "note": "[Al with 1 SCH₃] → [vacancy] + AlF₂(SCH₃). In r²SCAN+rVV10 the vacancy can heal by 0.7 eV.", "r²SCAN+rVV10": 5.68, "HSE06-D3(BJ)": 5.25, "rev-vdW-DF2": 4.79, "RPBE": 2.86, "ωB97M-V": 5.49}, {"member": "acac", "note": "[Al with 1 acac] → [vacancy] + AlF₂(acac). In r²SCAN+rVV10 the vacancy can heal by 0.7 eV.", "r²SCAN+rVV10": 5.73, "HSE06-D3(BJ)": 5.24, "rev-vdW-DF2": 4.74, "RPBE": 2.55, "ωB97M-V": 5.57}, {"member": "acnac", "note": "[Al with 1 acnac] → [vacancy] + AlF₂(acnac). In r²SCAN+rVV10 the vacancy can heal by 0.7 eV.", "r²SCAN+rVV10": 5.68, "HSE06-D3(BJ)": 5.14, "rev-vdW-DF2": 4.68, "RPBE": 2.27, "ωB97M-V": 5.53}, {"member": "dmae", "note": "[Al with 1 dmae] → [vacancy] + AlF₂(dmae). With 1 dmae, 1 of the surface's own F has gone to a new site, and that state's energy includes this, on which the methods can differ much. In r²SCAN+rVV10 the vacancy can heal by 0.7 eV.", "r²SCAN+rVV10": 6.06, "HSE06-D3(BJ)": 5.54, "rev-vdW-DF2": 5.1, "RPBE": 2.62, "ωB97M-V": 5.92}, {"member": "hfac", "note": "[Al with 1 hfac] → [vacancy] + AlF₂(hfac). In r²SCAN+rVV10 the vacancy can heal by 0.7 eV.", "r²SCAN+rVV10": 6.0, "HSE06-D3(BJ)": 5.23, "rev-vdW-DF2": 4.82, "RPBE": 2.17, "ωB97M-V": 5.74}, {"member": "tfac", "note": "[Al with 1 tfac] → [vacancy] + AlF₂(tfac). In r²SCAN+rVV10 the vacancy can heal by 0.7 eV.", "r²SCAN+rVV10": 6.13, "HSE06-D3(BJ)": 5.41, "rev-vdW-DF2": 4.98, "RPBE": 2.37, "ωB97M-V": 5.89}], "agreement": {"margin": 0.03, "all methods but RPBE": {"on_each_member's_sign": {"agree": 20, "disagree": 0}, "on_each_pair's_order": {"agree": 172, "disagree": 7, "too_close_to_tell": 11}}, "all methods": {"on_each_member's_sign": {"agree": 20, "disagree": 0}, "on_each_pair's_order": {"agree": 137, "disagree": 35, "too_close_to_tell": 18}}, "HSE06-D3(BJ) against r²SCAN+rVV10": {"on_each_member's_sign": {"agree": 20, "disagree": 0}, "on_each_pair's_order": {"agree": 174, "disagree": 3, "too_close_to_tell": 13}, "mean_difference": -0.506, "mean_absolute_difference_as_percent_of_the_mean_size": 8.9, "mean_absolute_difference_in_changes_between_members_as_percent_of_their_mean_size": 14.8}, "rev-vdW-DF2 against r²SCAN+rVV10": {"on_each_member's_sign": {"agree": 20, "disagree": 0}, "on_each_pair's_order": {"agree": 175, "disagree": 4, "too_close_to_tell": 11}, "mean_difference": -0.96, "mean_absolute_difference_as_percent_of_the_mean_size": 16.8, "mean_absolute_difference_in_changes_between_members_as_percent_of_their_mean_size": 14.4}, "ωB97M-V against r²SCAN+rVV10": {"on_each_member's_sign": {"agree": 20, "disagree": 0}, "on_each_pair's_order": {"agree": 177, "disagree": 0, "too_close_to_tell": 13}, "mean_difference": -0.195, "mean_absolute_difference_as_percent_of_the_mean_size": 3.4, "mean_absolute_difference_in_changes_between_members_as_percent_of_their_mean_size": 5.3}, "RPBE against r²SCAN+rVV10": {"on_each_member's_sign": {"agree": 20, "disagree": 0}, "on_each_pair's_order": {"agree": 139, "disagree": 31, "too_close_to_tell": 20}, "mean_difference": -2.99, "mean_absolute_difference_as_percent_of_the_mean_size": 52.2, "mean_absolute_difference_in_changes_between_members_as_percent_of_their_mean_size": 72.5}}}, {"quantity": "the energy of the whole removal from this site, in eV", "methods_and_checks": ["A model of a step in thermal atomic layer etching. Materials and reagents are varied systematically, so this pair needn't be a known or workable etch. Each value is the energy of its equation's right side less the left, so a large positive one is a very unfavourable step. What isn't in square brackets is a gas. Each gas is the one written molecule, though some would condense or form dimers, as those of Al and Ga do strongly. Plane-wave PAW DFT, with no zero-point terms. Learned potentials proposed the structures, r²SCAN+rVV10 converged them, and any other method is a single point on those. RPBE has no dispersion term, so can put a state that dispersion binds, as it does a large adsorbed molecule, far too high. This sort missed our check against the temperatures at which chlorosilanes and TiCl₄ begin to etch fluoride powders, which tests only an order. Over 17 cases, the energy of an atom's whole removal from one flat face in r²SCAN+rVV10 put 28 of 38 like pairs (74%) in the measured order, where the mark was 75% and chance gives 50%. Those cases rest on seven slabs, and no other ligand or sort of surface was tested. With two or more ligands on the atom, one search alone can miss a far lower form. "], "members": [{"member": "Br", "note": "[surface] + HBr → [vacancy] + AlF₂Br + HF. In r²SCAN+rVV10 the vacancy can heal by 0.7 eV.", "r²SCAN+rVV10": 5.91, "HSE06-D3(BJ)": 5.37, "rev-vdW-DF2": 5.0, "RPBE": 3.43, "ωB97M-V": 5.68}, {"member": "CF₃COO", "note": "[surface] + CF₃COOH → [vacancy] + AlF₂(CF₃COO) + HF. In r²SCAN+rVV10 the vacancy can heal by 0.7 eV.", "r²SCAN+rVV10": 5.46, "HSE06-D3(BJ)": 5.0, "rev-vdW-DF2": 4.6, "RPBE": 3.16, "ωB97M-V": 5.25}, {"member": "CH₃", "note": "[surface] + CH₄ → [vacancy] + AlF₂(CH₃) + HF. In r²SCAN+rVV10 the vacancy can heal by 0.7 eV.", "r²SCAN+rVV10": 7.46, "HSE06-D3(BJ)": 6.86, "rev-vdW-DF2": 6.43, "RPBE": 4.87, "ωB97M-V": 7.15}, {"member": "CH₃COO", "note": "[surface] + CH₃COOH → [vacancy] + AlF₂(CH₃COO) + HF. In r²SCAN+rVV10 the vacancy can heal by 0.7 eV.", "r²SCAN+rVV10": 5.19, "HSE06-D3(BJ)": 4.73, "rev-vdW-DF2": 4.35, "RPBE": 2.93, "ωB97M-V": 4.98}, {"member": "Cl", "note": "[surface] + HCl → [vacancy] + AlF₂Cl + HF. In r²SCAN+rVV10 the vacancy can heal by 0.7 eV.", "r²SCAN+rVV10": 5.91, "HSE06-D3(BJ)": 5.39, "rev-vdW-DF2": 4.99, "RPBE": 3.43, "ωB97M-V": 5.67}, {"member": "C₂H₅", "note": "[surface] + C₂H₆ → [vacancy] + AlF₂(C₂H₅) + HF. In r²SCAN+rVV10 the vacancy can heal by 0.7 eV.", "r²SCAN+rVV10": 7.56, "HSE06-D3(BJ)": 6.96, "rev-vdW-DF2": 6.52, "RPBE": 4.98, "ωB97M-V": 7.26}, {"member": "H", "note": "[surface] + H₂ → [vacancy] + AlHF₂ + HF. In r²SCAN+rVV10 the vacancy can heal by 0.7 eV.", "r²SCAN+rVV10": 7.32, "HSE06-D3(BJ)": 6.67, "rev-vdW-DF2": 6.28, "RPBE": 4.66, "ωB97M-V": 6.97}, {"member": "HCOO", "note": "[surface] + HCOOH → [vacancy] + AlF₂(HCOO) + HF. In r²SCAN+rVV10 the vacancy can heal by 0.7 eV.", "r²SCAN+rVV10": 5.34, "HSE06-D3(BJ)": 4.89, "rev-vdW-DF2": 4.5, "RPBE": 3.07, "ωB97M-V": 5.13}, {"member": "I", "note": "[surface] + HI → [vacancy] + AlF₂I + HF. In r²SCAN+rVV10 the vacancy can heal by 0.7 eV.", "r²SCAN+rVV10": 6.01, "HSE06-D3(BJ)": 5.45, "rev-vdW-DF2": 5.1, "RPBE": 3.51, "ωB97M-V": 5.78}, {"member": "Me₂amd", "note": "[surface] + H(Me₂amd) → [vacancy] + AlF₂(Me₂amd) + HF. In r²SCAN+rVV10 the vacancy can heal by 0.7 eV.", "r²SCAN+rVV10": 5.28, "HSE06-D3(BJ)": 4.75, "rev-vdW-DF2": 4.4, "RPBE": 2.98, "ωB97M-V": 5.07}, {"member": "NH₂", "note": "[surface] + NH₃ → [vacancy] + AlF₂(NH₂) + HF. In r²SCAN+rVV10 the vacancy can heal by 0.7 eV.", "r²SCAN+rVV10": 6.56, "HSE06-D3(BJ)": 6.03, "rev-vdW-DF2": 5.58, "RPBE": 4.08, "ωB97M-V": 6.28}, {"member": "NMe₂", "note": "[surface] + HNMe₂ → [vacancy] + AlF₂(NMe₂) + HF. In r²SCAN+rVV10 the vacancy can heal by 0.7 eV.", "r²SCAN+rVV10": 6.59, "HSE06-D3(BJ)": 6.06, "rev-vdW-DF2": 5.6, "RPBE": 4.16, "ωB97M-V": 6.33}, {"member": "OH", "note": "[surface] + H₂O → [vacancy] + AlF₂(OH) + HF. In r²SCAN+rVV10 the vacancy can heal by 0.7 eV.", "r²SCAN+rVV10": 6.15, "HSE06-D3(BJ)": 5.66, "rev-vdW-DF2": 5.2, "RPBE": 3.69, "ωB97M-V": 5.9}, {"member": "OiPr", "note": "[surface] + iPrOH → [vacancy] + AlF₂(OiPr) + HF. In r²SCAN+rVV10 the vacancy can heal by 0.7 eV.", "r²SCAN+rVV10": 6.16, "HSE06-D3(BJ)": 5.66, "rev-vdW-DF2": 5.21, "RPBE": 3.77, "ωB97M-V": 5.91}, {"member": "SCH₃", "note": "[surface] + CH₃SH → [vacancy] + AlF₂(SCH₃) + HF. In r²SCAN+rVV10 the vacancy can heal by 0.7 eV.", "r²SCAN+rVV10": 6.41, "HSE06-D3(BJ)": 5.86, "rev-vdW-DF2": 5.46, "RPBE": 3.91, "ωB97M-V": 6.19}, {"member": "acac", "note": "[surface] + Hacac → [vacancy] + AlF₂(acac) + HF. In r²SCAN+rVV10 the vacancy can heal by 0.7 eV.", "r²SCAN+rVV10": 4.5, "HSE06-D3(BJ)": 4.04, "rev-vdW-DF2": 3.72, "RPBE": 2.35, "ωB97M-V": 4.25}, {"member": "acnac", "note": "[surface] + Hacnac → [vacancy] + AlF₂(acnac) + HF. In r²SCAN+rVV10 the vacancy can heal by 0.7 eV.", "r²SCAN+rVV10": 4.61, "HSE06-D3(BJ)": 4.14, "rev-vdW-DF2": 3.81, "RPBE": 2.45, "ωB97M-V": 4.39}, {"member": "dmae", "note": "[surface] + Hdmae → [vacancy] + AlF₂(dmae) + HF. In r²SCAN+rVV10 the vacancy can heal by 0.7 eV.", "r²SCAN+rVV10": 4.78, "HSE06-D3(BJ)": 4.35, "rev-vdW-DF2": 3.98, "RPBE": 2.72, "ωB97M-V": 4.57}, {"member": "hfac", "note": "[surface] + Hhfac → [vacancy] + AlF₂(hfac) + HF. In r²SCAN+rVV10 the vacancy can heal by 0.7 eV.", "r²SCAN+rVV10": 4.75, "HSE06-D3(BJ)": 4.3, "rev-vdW-DF2": 3.95, "RPBE": 2.58, "ωB97M-V": 4.53}, {"member": "tfac", "note": "[surface] + Htfac → [vacancy] + AlF₂(tfac) + HF. In r²SCAN+rVV10 the vacancy can heal by 0.7 eV.", "r²SCAN+rVV10": 4.66, "HSE06-D3(BJ)": 4.2, "rev-vdW-DF2": 3.87, "RPBE": 2.5, "ωB97M-V": 4.41}], "agreement": {"margin": 0.03, "all methods but RPBE": {"on_each_member's_sign": {"agree": 20, "disagree": 0}, "on_each_pair's_order": {"agree": 184, "disagree": 0, "too_close_to_tell": 6}}, "all methods": {"on_each_member's_sign": {"agree": 20, "disagree": 0}, "on_each_pair's_order": {"agree": 184, "disagree": 0, "too_close_to_tell": 6}}, "HSE06-D3(BJ) against r²SCAN+rVV10": {"on_each_member's_sign": {"agree": 20, "disagree": 0}, "on_each_pair's_order": {"agree": 185, "disagree": 0, "too_close_to_tell": 5}, "mean_difference": -0.512, "mean_absolute_difference_as_percent_of_the_mean_size": 8.8, "mean_absolute_difference_in_changes_between_members_as_percent_of_their_mean_size": 6.1}, "rev-vdW-DF2 against r²SCAN+rVV10": {"on_each_member's_sign": {"agree": 20, "disagree": 0}, "on_each_pair's_order": {"agree": 186, "disagree": 0, "too_close_to_tell": 4}, "mean_difference": -0.903, "mean_absolute_difference_as_percent_of_the_mean_size": 15.5, "mean_absolute_difference_in_changes_between_members_as_percent_of_their_mean_size": 9.1}, "ωB97M-V against r²SCAN+rVV10": {"on_each_member's_sign": {"agree": 20, "disagree": 0}, "on_each_pair's_order": {"agree": 185, "disagree": 0, "too_close_to_tell": 5}, "mean_difference": -0.245, "mean_absolute_difference_as_percent_of_the_mean_size": 4.2, "mean_absolute_difference_in_changes_between_members_as_percent_of_their_mean_size": 3.7}, "RPBE against r²SCAN+rVV10": {"on_each_member's_sign": {"agree": 20, "disagree": 0}, "on_each_pair's_order": {"agree": 186, "disagree": 0, "too_close_to_tell": 4}, "mean_difference": -2.37, "mean_absolute_difference_as_percent_of_the_mean_size": 40.6, "mean_absolute_difference_in_changes_between_members_as_percent_of_their_mean_size": 17.9}}}, {"quantity": "the energy of the whole removal from the bulk crystal, in eV", "methods_and_checks": ["A model of a step in thermal atomic layer etching. Materials and reagents are varied systematically, so this pair needn't be a known or workable etch. Each value is the energy of its equation's right side less the left, so a large positive one is a very unfavourable step. What isn't in square brackets is a gas. Each gas is the one written molecule, though some would condense or form dimers, as those of Al and Ga do strongly. Plane-wave PAW DFT, with no zero-point terms. Learned potentials proposed the structures, r²SCAN+rVV10 converged them, and any other method is a single point on those. RPBE has no dispersion term, so can put a state that dispersion binds, as it does a large adsorbed molecule, far too high. This sort missed our check against the temperatures at which chlorosilanes and TiCl₄ begin to etch fluoride powders, which tests only an order. Over 17 cases, the energy of an atom's whole removal from one flat face in r²SCAN+rVV10 put 28 of 38 like pairs (74%) in the measured order, where the mark was 75% and chance gives 50%. Those cases rest on seven slabs, and no other ligand or sort of surface was tested. With two or more ligands on the atom, one search alone can miss a far lower form. "], "members": [{"member": "Br", "note": "[Al's share of the crystal] + HBr → AlF₂Br + HF.", "r²SCAN+rVV10": 3.65, "HSE06-D3(BJ)": 3.28, "rev-vdW-DF2": 3.07, "RPBE": 2.0, "ωB97M-V": 3.47}, {"member": "CF₃COO", "note": "[Al's share of the crystal] + CF₃COOH → AlF₂(CF₃COO) + HF.", "r²SCAN+rVV10": 3.19, "HSE06-D3(BJ)": 2.91, "rev-vdW-DF2": 2.68, "RPBE": 1.74, "ωB97M-V": 3.05}, {"member": "CH₃", "note": "[Al's share of the crystal] + CH₄ → AlF₂(CH₃) + HF.", "r²SCAN+rVV10": 5.2, "HSE06-D3(BJ)": 4.77, "rev-vdW-DF2": 4.5, "RPBE": 3.44, "ωB97M-V": 4.95}, {"member": "CH₃COO", "note": "[Al's share of the crystal] + CH₃COOH → AlF₂(CH₃COO) + HF.", "r²SCAN+rVV10": 2.93, "HSE06-D3(BJ)": 2.64, "rev-vdW-DF2": 2.42, "RPBE": 1.5, "ωB97M-V": 2.77}, {"member": "Cl", "note": "[Al's share of the crystal] + HCl → AlF₂Cl + HF.", "r²SCAN+rVV10": 3.64, "HSE06-D3(BJ)": 3.29, "rev-vdW-DF2": 3.07, "RPBE": 2.01, "ωB97M-V": 3.46}, {"member": "C₂H₅", "note": "[Al's share of the crystal] + C₂H₆ → AlF₂(C₂H₅) + HF.", "r²SCAN+rVV10": 5.3, "HSE06-D3(BJ)": 4.87, "rev-vdW-DF2": 4.59, "RPBE": 3.56, "ωB97M-V": 5.05}, {"member": "H", "note": "[Al's share of the crystal] + H₂ → AlHF₂ + HF.", "r²SCAN+rVV10": 5.05, "HSE06-D3(BJ)": 4.58, "rev-vdW-DF2": 4.35, "RPBE": 3.24, "ωB97M-V": 4.76}, {"member": "HCOO", "note": "[Al's share of the crystal] + HCOOH → AlF₂(HCOO) + HF.", "r²SCAN+rVV10": 3.08, "HSE06-D3(BJ)": 2.79, "rev-vdW-DF2": 2.57, "RPBE": 1.64, "ωB97M-V": 2.92}, {"member": "I", "note": "[Al's share of the crystal] + HI → AlF₂I + HF.", "r²SCAN+rVV10": 3.75, "HSE06-D3(BJ)": 3.35, "rev-vdW-DF2": 3.18, "RPBE": 2.09, "ωB97M-V": 3.58}, {"member": "Me₂amd", "note": "[Al's share of the crystal] + H(Me₂amd) → AlF₂(Me₂amd) + HF.", "r²SCAN+rVV10": 3.02, "HSE06-D3(BJ)": 2.66, "rev-vdW-DF2": 2.47, "RPBE": 1.56, "ωB97M-V": 2.86}, {"member": "NH₂", "note": "[Al's share of the crystal] + NH₃ → AlF₂(NH₂) + HF.", "r²SCAN+rVV10": 4.29, "HSE06-D3(BJ)": 3.93, "rev-vdW-DF2": 3.66, "RPBE": 2.66, "ωB97M-V": 4.07}, {"member": "NMe₂", "note": "[Al's share of the crystal] + HNMe₂ → AlF₂(NMe₂) + HF.", "r²SCAN+rVV10": 4.32, "HSE06-D3(BJ)": 3.97, "rev-vdW-DF2": 3.67, "RPBE": 2.73, "ωB97M-V": 4.12}, {"member": "OH", "note": "[Al's share of the crystal] + H₂O → AlF₂(OH) + HF.", "r²SCAN+rVV10": 3.88, "HSE06-D3(BJ)": 3.56, "rev-vdW-DF2": 3.27, "RPBE": 2.27, "ωB97M-V": 3.69}, {"member": "OiPr", "note": "[Al's share of the crystal] + iPrOH → AlF₂(OiPr) + HF.", "r²SCAN+rVV10": 3.9, "HSE06-D3(BJ)": 3.57, "rev-vdW-DF2": 3.28, "RPBE": 2.34, "ωB97M-V": 3.7}, {"member": "SCH₃", "note": "[Al's share of the crystal] + CH₃SH → AlF₂(SCH₃) + HF.", "r²SCAN+rVV10": 4.15, "HSE06-D3(BJ)": 3.77, "rev-vdW-DF2": 3.53, "RPBE": 2.49, "ωB97M-V": 3.98}, {"member": "acac", "note": "[Al's share of the crystal] + Hacac → AlF₂(acac) + HF.", "r²SCAN+rVV10": 2.24, "HSE06-D3(BJ)": 1.94, "rev-vdW-DF2": 1.79, "RPBE": 0.92, "ωB97M-V": 2.04}, {"member": "acnac", "note": "[Al's share of the crystal] + Hacnac → AlF₂(acnac) + HF.", "r²SCAN+rVV10": 2.35, "HSE06-D3(BJ)": 2.04, "rev-vdW-DF2": 1.89, "RPBE": 1.02, "ωB97M-V": 2.18}, {"member": "dmae", "note": "[Al's share of the crystal] + Hdmae → AlF₂(dmae) + HF.", "r²SCAN+rVV10": 2.52, "HSE06-D3(BJ)": 2.26, "rev-vdW-DF2": 2.05, "RPBE": 1.3, "ωB97M-V": 2.36}, {"member": "hfac", "note": "[Al's share of the crystal] + Hhfac → AlF₂(hfac) + HF.", "r²SCAN+rVV10": 2.48, "HSE06-D3(BJ)": 2.2, "rev-vdW-DF2": 2.03, "RPBE": 1.16, "ωB97M-V": 2.32}, {"member": "tfac", "note": "[Al's share of the crystal] + Htfac → AlF₂(tfac) + HF.", "r²SCAN+rVV10": 2.39, "HSE06-D3(BJ)": 2.1, "rev-vdW-DF2": 1.95, "RPBE": 1.08, "ωB97M-V": 2.2}], "agreement": {"margin": 0.03, "all methods but RPBE": {"on_each_member's_sign": {"agree": 20, "disagree": 0}, "on_each_pair's_order": {"agree": 184, "disagree": 0, "too_close_to_tell": 6}}, "all methods": {"on_each_member's_sign": {"agree": 20, "disagree": 0}, "on_each_pair's_order": {"agree": 184, "disagree": 0, "too_close_to_tell": 6}}, "HSE06-D3(BJ) against r²SCAN+rVV10": {"on_each_member's_sign": {"agree": 20, "disagree": 0}, "on_each_pair's_order": {"agree": 186, "disagree": 0, "too_close_to_tell": 4}, "mean_difference": -0.343, "mean_absolute_difference_as_percent_of_the_mean_size": 9.6, "mean_absolute_difference_in_changes_between_members_as_percent_of_their_mean_size": 6.0}, "rev-vdW-DF2 against r²SCAN+rVV10": {"on_each_member's_sign": {"agree": 20, "disagree": 0}, "on_each_pair's_order": {"agree": 186, "disagree": 0, "too_close_to_tell": 4}, "mean_difference": -0.566, "mean_absolute_difference_as_percent_of_the_mean_size": 15.9, "mean_absolute_difference_in_changes_between_members_as_percent_of_their_mean_size": 9.3}, "ωB97M-V against r²SCAN+rVV10": {"on_each_member's_sign": {"agree": 20, "disagree": 0}, "on_each_pair's_order": {"agree": 186, "disagree": 0, "too_close_to_tell": 4}, "mean_difference": -0.19, "mean_absolute_difference_as_percent_of_the_mean_size": 5.3, "mean_absolute_difference_in_changes_between_members_as_percent_of_their_mean_size": 3.6}, "RPBE against r²SCAN+rVV10": {"on_each_member's_sign": {"agree": 20, "disagree": 0}, "on_each_pair's_order": {"agree": 187, "disagree": 0, "too_close_to_tell": 3}, "mean_difference": -1.53, "mean_absolute_difference_as_percent_of_the_mean_size": 42.9, "mean_absolute_difference_in_changes_between_members_as_percent_of_their_mean_size": 17.8}}}]}